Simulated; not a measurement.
{"formula": "CsCd2ScBr8", "space_group": "C2/m", "property": "band gap", "method": {"name": "HSE06, without phonons or spin–orbit coupling, but for the values that name the coupling", "program": "dft", "known_error": "In our tests on 31 oxides and halides of Zn, Cd, Ga, In, Ge, Sn or Sb, HSE06's gap was nearly always narrower than the measured one, by 0.55 eV on average."}, "notes": ["Coordinates of k are in the reciprocal axes of the conventional cell."], "values": {"band_gap_eV": 3.49, "gap_type": "indirect", "valence_top_at": "Γ", "conduction_bottom_at": "zone-boundary point k = (1, 0, −0.5)", "least_direct_gap_eV": 3.74, "least_direct_gap_at": "zone-boundary point k = (1, 0, −0.5)", "band_gap_with_spin_orbit_eV": 3.41}, "structure": {"cell": {"a": 11.17, "b": 7.504, "c": 9.832, "beta": 101.33}, "sites": [["Cs", "2a", 0, 0, 0], ["Cd", "4i", 0.3823, 0, 0.7072], ["Sc", "2c", 0, 0, 0.5], ["Br", "4i", 0.2294, 0, 0.4685], ["Br", "4i", 0.3235, 0, 0.9416], ["Br", "8j", 0.0496, 0.2452, 0.6968]], "relaxed_in": "r²SCAN+rVV10", "starting_structure": "a calculated one from the Alexandria database"}, "ground_state": {"method": "r²SCAN+rVV10", "program": "dft", "energy_above_hull_meV_per_atom": 87, "band_gap_eV": 2.58, "magnetic_order": "none"}, "notes_on_the_results": {"notes": ["The gap with spin–orbit coupling is HSE06's, less the 0.08 eV that the coupling takes from the gap in r²SCAN on this structure."]}, "run_times": {"this_property": ["HSE06 single point with band energies (12 atoms, 30 k-points, bands at 4 k-points): 30 s on 16 vCPUs (Intel Xeon).", "r²SCAN single point, 2 runs (12 atoms): 12 s (24 k-points) and 28 s (100 k-points) on 4 vCPUs (Intel Xeon).", "r²SCAN single point with band energies (12 atoms, 24 k-points, bands at 79 k-points): 13 s on 16 vCPUs (Intel Xeon).", "r²SCAN single point with band energies, 2 runs (12 atoms, 24 k-points, bands at 22 k-points): 21 to 28 s each on 4 vCPUs (Intel Xeon).", "r²SCAN+SOC single point with band energies (12 atoms, 24 k-points, with a search for the band edges over many further k-points): 16 s on 16 vCPUs (Intel Xeon).", "Together these used 22 vCPU-minutes.", "Of these, the runs added for a study of the band edges with spin–orbit coupling (methods run: r²SCAN, r²SCAN+SOC) used 14 vCPU-minutes.", "A calculation may also rest on runs that weren't added for it."]}}